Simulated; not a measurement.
{"formula": "NiCrO(PO4)", "space_group": "C2/c", "property": "infrared spectrum", "method": {"name": "r²SCAN+U (U = 2.4 eV on Ni and 1 eV on Cr), from the harmonic vibrations at Γ and the Born charges, with those charges from Berry phases, and with the electronic permittivity in HSE06", "program": "dft", "known_error": "In our tests of r²SCAN on 200 measured infrared and Raman lines of 41 crystals, half of the frequencies were within 1.6% and nine in ten within 7%, soft ones worst, but no intensity was compared with a measurement; none of those tests was on a magnet."}, "notes": ["In our tests HSE06's electronic permittivity was 5% below the measured one in MnO, and 7 to 25% below PBEsol+U's in four oxides.", "By symmetry, the optical modes are 8Ag + 10Bg, seen in Raman spectra alone; and 13Au + 14Bu, seen in infrared spectra alone.", "Only a few kinds of bond are examined in naming a mode's motion, so it may also stretch others.", "The lines are at their harmonic, transverse frequencies. Stability away from Γ wasn't calculated. Intensities are areas, averaged over directions and for a mole of the formula as it's written. A relative one has the largest as 100, and is null where symmetry forbids the line. Brackets give the direction of the field that is absorbed. Only the main shares of the kinetic energy are given.", "The remaining notes are on the crystal's structure and ground state.", "In our tests on oxides, the gap in r²SCAN with a U missed measured ones by 0.5 eV on average, and was about as often too wide as too narrow.", "r²SCAN+U can choose the wrong magnetic order, or give one to a crystal that really has none."], "caution": "The crystal's structure or ground state is in some doubt; see the notes after the results.", "structure": {"cell": {"a": 7.515, "b": 7.532, "c": 7.095, "beta": 121.72}, "sites": [["Ni", "4a", 0, 0, 0], ["Cr", "4c", 0.25, 0.25, 0], ["P", "4e", 0, 0.3778, 0.25], ["O", "4e", 0, 0.8623, 0.25], ["O", "8f", 0.0672, 0.2552, 0.1259], ["O", "8f", 0.1874, 0.4977, 0.4005]], "relaxed_in": "r²SCAN+U (U = 2.4 eV on Ni and 1 eV on Cr)", "starting_structure": "a calculated one from the Materials Project"}, "values": {"infrared_active_lines": 27, "strongest_line_cm-1": 1036, "its_intensity_km_per_mol": 1510, "total_intensity_km_per_mol": 7097, "highest_polar_longitudinal_frequency_cm-1": 1167, "lines": [{"frequency_cm-1": 125, "symmetry": "Bg", "relative_intensity": null, "raman_active": true, "kinetic_energy": "O 95%", "motion": "turns PO₄ groups"}, {"frequency_cm-1": 132, "symmetry": "Ag", "relative_intensity": null, "raman_active": true, "kinetic_energy": "O 96%", "motion": "turns PO₄ groups"}, {"frequency_cm-1": 140, "symmetry": "Au (∥ b)", "relative_intensity": 0, "raman_active": false, "kinetic_energy": "O 59%, Ni 27%", "motion": "turns PO₄ groups"}, {"frequency_cm-1": 142, "symmetry": "Bu (⊥ b)", "relative_intensity": 0, "raman_active": false, "kinetic_energy": "O 58%, Ni 24%, Cr 16%"}, {"frequency_cm-1": 177, "symmetry": "Bu (⊥ b)", "relative_intensity": 0, "raman_active": false, "kinetic_energy": "Ni 66%, Cr 19%"}, {"frequency_cm-1": 185, "symmetry": "Au (∥ b)", "relative_intensity": 0, "raman_active": false, "kinetic_energy": "Ni 83%"}, {"frequency_cm-1": 189, "symmetry": "Bu (⊥ b)", "relative_intensity": 0, "raman_active": false, "kinetic_energy": "Ni 64%, Cr 25%"}, {"frequency_cm-1": 206, "symmetry": "Bg", "relative_intensity": null, "raman_active": true, "kinetic_energy": "O 74%, P 26%", "motion": "shifts PO₄ groups"}, {"frequency_cm-1": 211, "symmetry": "Au (∥ b)", "relative_intensity": 1, "raman_active": false, "kinetic_energy": "Ni 72%"}, {"frequency_cm-1": 274, "symmetry": "Bu (⊥ b)", "relative_intensity": 0, "raman_active": false, "kinetic_energy": "O 38%, Ni 30%, Cr 30%"}, {"frequency_cm-1": 278, "symmetry": "Au (∥ b)", "relative_intensity": 0, "raman_active": false, "kinetic_energy": "Cr 42%, O 34%, Ni 22%"}, {"frequency_cm-1": 282, "symmetry": "Bu (⊥ b)", "relative_intensity": 15, "raman_active": false, "kinetic_energy": "Cr 48%, O 40%"}, {"frequency_cm-1": 299, "symmetry": "Au (∥ b)", "relative_intensity": 0, "raman_active": false, "kinetic_energy": "O 43%, Cr 40%"}, {"frequency_cm-1": 304, "symmetry": "Bg", "relative_intensity": null, "raman_active": true, "kinetic_energy": "O 90%", "motion": "turns PO₄ groups"}, {"frequency_cm-1": 327, "symmetry": "Ag", "relative_intensity": null, "raman_active": true, "kinetic_energy": "O 69%, P 31%", "motion": "shifts PO₄ groups"}, {"frequency_cm-1": 339, "symmetry": "Bu (⊥ b)", "relative_intensity": 9, "raman_active": false, "kinetic_energy": "O 39%, Ni 36%, Cr 17%", "motion": "stretches Ni–O"}, {"frequency_cm-1": 347, "symmetry": "Ag", "relative_intensity": null, "raman_active": true, "kinetic_energy": "O 100%", "motion": "bends PO₄ groups"}, {"frequency_cm-1": 353, "symmetry": "Bg", "relative_intensity": null, "raman_active": true, "kinetic_energy": "O 80%, P 20%"}, {"frequency_cm-1": 365, "symmetry": "Au (∥ b)", "relative_intensity": 13, "raman_active": false, "kinetic_energy": "O 51%, Cr 22%, Ni 21%"}, {"frequency_cm-1": 378, "symmetry": "Bu (⊥ b)", "relative_intensity": 3, "raman_active": false, "kinetic_energy": "O 56%, Cr 30%"}, {"frequency_cm-1": 393, "symmetry": "Au (∥ b)", "relative_intensity": 4, "raman_active": false, "kinetic_energy": "Cr 52%, O 40%"}, {"frequency_cm-1": 402, "symmetry": "Bu (⊥ b)", "relative_intensity": 8, "raman_active": false, "kinetic_energy": "O 70%, Cr 24%", "motion": "stretches Cr–O"}, {"frequency_cm-1": 420, "symmetry": "Au (∥ b)", "relative_intensity": 2, "raman_active": false, "kinetic_energy": "O 42%, Cr 29%, Ni 26%"}, {"frequency_cm-1": 421, "symmetry": "Bg", "relative_intensity": null, "raman_active": true, "kinetic_energy": "O 97%", "motion": "stretches Ni–O"}, {"frequency_cm-1": 427, "symmetry": "Ag", "relative_intensity": null, "raman_active": true, "kinetic_energy": "O 98%"}, {"frequency_cm-1": 464, "symmetry": "Bu (⊥ b)", "relative_intensity": 34, "raman_active": false, "kinetic_energy": "O 79%, Cr 15%", "motion": "stretches Ni–O and Cr–O"}, {"frequency_cm-1": 500, "symmetry": "Au (∥ b)", "relative_intensity": 22, "raman_active": false, "kinetic_energy": "O 60%, Cr 38%", "motion": "stretches Cr–O"}, {"frequency_cm-1": 515, "symmetry": "Ag", "relative_intensity": null, "raman_active": true, "kinetic_energy": "O 100%", "motion": "bends PO₄ groups"}, {"frequency_cm-1": 534, "symmetry": "Bu (⊥ b)", "relative_intensity": 1, "raman_active": false, "kinetic_energy": "O 52%, P 30%", "motion": "bends PO₄ groups"}, {"frequency_cm-1": 548, "symmetry": "Bg", "relative_intensity": null, "raman_active": true, "kinetic_energy": "O 65%, P 35%", "motion": "bends PO₄ groups"}, {"frequency_cm-1": 549, "symmetry": "Au (∥ b)", "relative_intensity": 5, "raman_active": false, "kinetic_energy": "O 95%", "motion": "bends PO₄ groups"}, {"frequency_cm-1": 567, "symmetry": "Bu (⊥ b)", "relative_intensity": 67, "raman_active": false, "kinetic_energy": "O 84%", "motion": "stretches Cr–O"}, {"frequency_cm-1": 623, "symmetry": "Bg", "relative_intensity": null, "raman_active": true, "kinetic_energy": "O 85%, P 15%", "motion": "bends PO₄ groups"}, {"frequency_cm-1": 629, "symmetry": "Ag", "relative_intensity": null, "raman_active": true, "kinetic_energy": "O 76%, P 24%", "motion": "bends PO₄ groups"}, {"frequency_cm-1": 630, "symmetry": "Bg", "relative_intensity": null, "raman_active": true, "kinetic_energy": "O 86%", "motion": "stretches Cr–O"}, {"frequency_cm-1": 630, "symmetry": "Bu (⊥ b)", "relative_intensity": 8, "raman_active": false, "kinetic_energy": "O 64%, P 26%", "motion": "bends PO₄ groups"}, {"frequency_cm-1": 634, "symmetry": "Au (∥ b)", "relative_intensity": 7, "raman_active": false, "kinetic_energy": "O 66%, P 25%", "motion": "bends PO₄ groups"}, {"frequency_cm-1": 1007, "symmetry": "Bu (⊥ b)", "relative_intensity": 69, "raman_active": false, "kinetic_energy": "O 66%, P 34%", "motion": "stretches P–O antisymmetrically"}, {"frequency_cm-1": 1025, "symmetry": "Au (∥ b)", "relative_intensity": 25, "raman_active": false, "kinetic_energy": "O 91%", "motion": "stretches P–O"}, {"frequency_cm-1": 1034, "symmetry": "Ag", "relative_intensity": null, "raman_active": true, "kinetic_energy": "O 94%", "motion": "stretches P–O"}, {"frequency_cm-1": 1036, "symmetry": "Bu (⊥ b)", "relative_intensity": 100, "raman_active": false, "kinetic_energy": "O 59%, P 40%", "motion": "stretches P–O antisymmetrically"}, {"frequency_cm-1": 1041, "symmetry": "Au (∥ b)", "relative_intensity": 75, "raman_active": false, "kinetic_energy": "O 67%, P 33%", "motion": "stretches P–O antisymmetrically"}, {"frequency_cm-1": 1050, "symmetry": "Bg", "relative_intensity": null, "raman_active": true, "kinetic_energy": "O 62%, P 38%", "motion": "stretches P–O antisymmetrically"}, {"frequency_cm-1": 1055, "symmetry": "Ag", "relative_intensity": null, "raman_active": true, "kinetic_energy": "O 68%, P 32%", "motion": "stretches P–O antisymmetrically"}, {"frequency_cm-1": 1089, "symmetry": "Bg", "relative_intensity": null, "raman_active": true, "kinetic_energy": "O 67%, P 33%", "motion": "stretches P–O antisymmetrically"}]}, "ground_state": {"method": "r²SCAN+U", "program": "dft", "energy_above_hull_meV_per_atom": 0, "magnetic_order": "ferrimagnetic"}, "notes_on_the_results": {"notes": ["The Born charges, as means over directions and each element's atoms, are 2.12 for Ni, 3.44 for Cr, 4.26 for P and −1.96 for O. A line's dipole needn't follow from the mean Born charges, since their principal values run from −3.42 to −0.94 for O.", "The remaining notes are on the crystal's structure and ground state.", "In rougher runs, whose k-points may differ, another magnetic order lies only 1.0 meV per Ni or Cr atom above the one that is given, and has a gap in r²SCAN+U that is about 0.5 eV wider."]}, "run_times": {"this_property": ["r²SCAN+U finite-difference Γ-point phonons with their ground state (16 atoms, 75 k-points, spin-polarised): 3.7 min on 16 vCPUs (AMD EPYC).", "r²SCAN+U single point with Berry-phase polarisation, 27 runs (16 atoms, 144 k-points, spin-polarised): 15 to 43 s each on 16 vCPUs (AMD EPYC), summing to 15 min.", "HSE06 single point (16 atoms, 32 k-points, spin-polarised): 25 s on 16 vCPUs (AMD EPYC).", "HSE06 DFPT permittivity and Born charges with their ground state (16 atoms, 32 k-points, further k-points of its own for the field's response, spin-polarised): 9.7 min on 16 vCPUs (Intel Xeon).", "Together these used 7.6 vCPU-hours."]}}